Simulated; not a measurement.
{"formula": "Ti2AlC", "space_group": "P6_3/mmc", "property": "core-level shift in X-ray photoemission", "of": {"line": "Ti 2p", "reference": "titanium, in space group 194"}, "method": {"name": "r²SCAN without spin–orbit coupling, with a core electron lifted to the Fermi level on one atom in a supercell of 72 atoms, and the valence electrons relaxed (ΔSCF). Our own script subtracts the reference crystal's result", "program": "VASP 6.6.1", "known_error": "In our tests on 43 lines of metals it missed the measured shifts by 0.3 eV on average, and Pd's and Pt's in intermetallics were about 0.6 too high."}, "notes": ["A positive shift is a higher binding energy than the reference's. The initial-state part is from the level's depth in the ground state, and the screening part is positive where the hole is screened less well than in the reference. Satellites, vibrations and surfaces are left out.", "The level's depth is from the crystal's own cell, and the screening part from two runs of the supercell with the same settings, with the hole and without. There the hole's atom is a species of its own, and the others may have softer PAW files.", "The reference was calculated at its measured structure."], "values": {"binding_energy_from_the_fermi_level_eV": 453.8, "binding_energy_shift_eV": 0.0, "initial_state_part_eV": -0.27, "screening_part_eV": 0.28, "counted_from": "the Fermi level", "reference_counted_from": "the Fermi level"}, "structure": {"cell": {"a": 3.055, "c": 13.717}, "sites": [["Ti", "4f", "1/3", "2/3", 0.5834], ["Al", "2c", "1/3", "2/3", 0.25], ["C", "2a", 0, 0, 0]], "relaxed_in": "r²SCAN", "starting_structure": "a calculated one from the Materials Project"}, "ground_state": {"method": "r²SCAN", "program": "our DFT code", "energy_above_hull_meV_per_atom": 0, "magnetic_order": "none"}, "run_times": {"this_property": ["VASP, r²SCAN ground state with its core levels, 2 runs: 37 s (2 atoms, 6,776 k-points) and 55 s (8 atoms, 1,024 k-points) on 16 vCPUs (AMD EPYC).", "VASP, r²SCAN ΔSCF core-level binding energy from a ground state and a core-hole run, 2 runs: 8.3 min (36 atoms, 4×4×4 k-mesh) and 29 min (72 atoms, 48 k-points) on 16 vCPUs.", "Together these used 10 vCPU-hours.", "Its runs, timed or not, include those on its reference."]}}